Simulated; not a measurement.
{"formula": "TlBr", "space_group": "Cmcm", "property": "Seebeck coefficient against doping and temperature", "of": {"carriers": "electrons"}, "method": {"name": "Boltzmann equation at a constant relaxation time, on HSE06's bands with spin–orbit coupling, as our own script fitted them to its levels and r²SCAN's", "program": "The DFT code and BoltzTraP2 26.3.1", "known_error": "In our only tests with gaps over 1 eV in r²SCAN, on three oxides and TiCoSb, whose gaps reach 2.2 eV, it fell short of all 14 measured coefficients, typically by a third."}, "notes": ["BoltzTraP2 interpolated the bands from 312 k-points that symmetry leaves distinct, and misses further points near the edges by about 1 meV.", "Each mass is that of one parabolic band with as many electrons and the same conductivity or Seebeck coefficient.", "The values without an axis are for grains of all orientations side by side.", "While one sign of carrier conducts, the coefficient depends on how the relaxation time changes with energy, and not on its length. The second set of values has scattering in proportion to the density of states, which in doped crystals missed measurements by more, nearly always falling short, and sometimes had the wrong sign.", "The highest power factor is sought among the dopings of 10¹⁷ to 10²¹ per cm³ that give the coefficient the carriers' own sign, and leave the Fermi level within 0.5 eV of the gap.", "Doping only moves the Fermi level in the static crystal's bands, which is crude at 10²¹ per cm³. Phonon drag and polarons are left out, and whether the crystal can be so doped or so heated isn't calculated.", "The remaining notes are on the crystal's structure and ground state.", "A real form can lie above another if it is made at high pressure or temperature. DFT can also misrank two forms, as r²SCAN puts rutile above anatase, and hcp Co above bcc.", "Without spin–orbit coupling, the gap in r²SCAN+rVV10 of a halide of Tl or Pb is typically about 10% too narrow.", "With spin–orbit coupling a gap in r²SCAN+rVV10 is usually too narrow, so it needn't be nearer the real one than the gap without."], "values": {"net_doping_per_cm3": [1e+18, 1e+19, 1e+20, 1e+21], "seebeck_coefficient_microvolt_per_K": {"300 K": [-445, -255, -99, -25], "600 K": [-546, -349, -167, -50], "900 K": [-602, -405, -215, -76]}, "seebeck_coefficient_with_scattering_by_density_of_states_microvolt_per_K": {"300 K": [-368, -186, -63, -5], "600 K": [-478, -284, -116, -13], "900 K": [-536, -340, -156, -24]}, "seebeck_coefficient_by_axis_microvolt_per_K": {"a": {"300 K": [-443, -252, -98, -24], "600 K": [-544, -347, -166, -48], "900 K": [-600, -403, -214, -73]}, "b": {"300 K": [-444, -253, -99, -24], "600 K": [-546, -350, -169, -48], "900 K": [-604, -407, -218, -74]}, "c": {"300 K": [-448, -258, -100, -27], "600 K": [-547, -350, -167, -53], "900 K": [-602, -404, -214, -79]}}, "conductivity_over_relaxation_time_1e18_per_ohm_m_s": {"300 K": [0.087, 0.87, 8.5, 64], "600 K": [0.084, 0.84, 8.1, 62], "900 K": [0.079, 0.79, 7.7, 60]}, "conductivity_over_relaxation_time_by_axis_1e18_per_ohm_m_s": {"a": {"300 K": [0.082, 0.82, 7.8, 58], "600 K": [0.078, 0.78, 7.5, 56], "900 K": [0.073, 0.73, 7.0, 54]}, "b": {"300 K": [0.087, 0.86, 8.4, 67], "600 K": [0.083, 0.83, 8.1, 65], "900 K": [0.079, 0.79, 7.7, 62]}, "c": {"300 K": [0.092, 0.92, 9.3, 66], "600 K": [0.09, 0.9, 8.9, 66], "900 K": [0.086, 0.85, 8.3, 65]}}, "fermi_level_above_the_conduction_band_bottom_eV": {"300 K": [-0.06, 0.0, 0.11, 0.42], "600 K": [-0.19, -0.07, 0.08, 0.41], "900 K": [-0.34, -0.16, 0.05, 0.4]}, "conductivity_mass_in_electron_masses": {"300 K": [0.32, 0.32, 0.33, 0.44], "600 K": [0.34, 0.34, 0.35, 0.45], "900 K": [0.36, 0.36, 0.37, 0.47]}, "seebeck_mass_in_electron_masses": {"300 K": [0.69, 0.71, 0.77, 0.83], "600 K": [0.75, 0.75, 0.77, 0.84], "900 K": [0.77, 0.78, 0.79, 0.87]}, "highest_power_factor_over_relaxation_time_1e10_W_per_m_K2_s": {"300 K": 8.5, "600 K": 23, "900 K": 41}, "doping_at_that_power_factor_per_cm3": {"300 K": 7e+19, "600 K": 2e+20, "900 K": 3e+20}, "seebeck_coefficient_at_that_power_factor_microvolt_per_K": {"300 K": -118, "600 K": -136, "900 K": -141}, "gap_of_these_bands_eV": 2.44}, "structure": {"cell": {"a": 4.31, "b": 12.223, "c": 4.963}, "sites": [["Tl", "4c", 0, 0.1081, 0.25], ["Br", "4c", 0, 0.3628, 0.25]], "relaxed_in": "r²SCAN+rVV10", "starting_structure": "a calculated one from the Materials Project"}, "ground_state": {"method": "r²SCAN+rVV10", "program": "dft", "energy_above_hull_meV_per_atom": 9, "magnetic_order": "none"}, "notes_on_the_results": {"notes": ["The bands are r²SCAN's, corrected by a fit to HSE06's own levels at 65 k-points. Near the edges the fit misses a point that is left out of it by about 1 meV, on average.", "The bands have a gap of 2.44 eV, against a gap of 2.13 eV in r²SCAN with spin–orbit coupling.", "Within 0.3 eV of their bottom, the conduction bands have minima at a point near k = (0.45, 0.01, 0) (2 valleys) and at a point near k = (0, 1, 0.39) (2 valleys, 0.04 eV higher). Here k is in the reciprocal axes of the conventional cell. Valleys with a barrier of under 15 meV between them count as one.", "The remaining notes are on the crystal's structure and ground state.", "The crystal lies 9 meV per atom above another structure of this formula, a measured one (COD 9008825) in space group Pm-3m."]}, "run_times": {"this_property": ["r²SCAN single point, 2 runs (4 atoms): 6 s (72 k-points) and 6 s (270 k-points) on 4 vCPUs (AMD EPYC).", "r²SCAN single point with band energies, 3 runs (4 atoms, 72 k-points): from 5 s (bands at 25 k-points) to 11 s (bands at 97 k-points) on 4 vCPUs (AMD EPYC), summing to 21 s.", "r²SCAN+SOC single point with band energies, 4 runs (4 atoms, 72 k-points): from 8 s (bands at 17 k-points) to 19 s (bands at 6 k-points) on 4 vCPUs, summing to 57 s.", "r²SCAN+SOC single point with band energies, 2 runs (4 atoms, 72 k-points): 9 s (bands at 147 k-points) and 9 s (bands at 123 k-points) on 16 vCPUs (AMD EPYC).", "Gaussian-process model of a hybrid's correction to the bands, 3 runs: 1 to 2 s each on 4 vCPUs (AMD EPYC), summing to 4 s.", "HSE06+SOC single point with band energies, 2 runs (4 atoms, 48 k-points, light settings): 26 s (bands at 20 k-points) and 32 s (bands at 28 k-points) on 16 vCPUs (AMD EPYC).", "BoltzTraP2, band interpolation and Boltzmann transport (4 atoms, 4 bands, 312 irreducible k-points): 15 s on 4 vCPUs (Intel Xeon).", "BoltzTraP2, band interpolation and search for valleys (4 atoms, 4 bands, 312 irreducible k-points): 12 s on 4 vCPUs (AMD EPYC).", "Together these used 28 vCPU-minutes."]}}